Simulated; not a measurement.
{"formula": "Y5Mg24", "space_group": "I-43m", "property": "surface energy and work function", "of": {"face": "(1 1 0)", "termination": "2 Mg, with YMg2 at 0.12 Å beneath it as cut"}, "method": {"name": "r²SCAN on a slab", "program": "dft", "known_error": "In our r²SCAN tests on four faces of Fe and Ni, work functions were 0.25 to 1.0 eV too low, and Fe's mean surface energy matched measurement; other magnets' are untested."}, "notes": ["The slab was started in the crystal's magnetic order, and no other was tried at the face.", "The surface stress is rough: in our test on one face of a metal, it went from 0.8 to 1.9 N/m with the mesh and the thickness.", "The cut breaks 26.8 Mg–Mg (2.95 to 3.42 Å) and 13.4 Y–Mg (3.23 to 3.65 Å) bonds per nm², for the two new faces together.", "The slab is bare and stoichiometric. A learned potential (PET-OMat) chose its cut and starting positions, from which r²SCAN relaxed it. A reconstruction may have been missed, and no other thickness was tried."], "caution": "The crystal's structure or ground state is in some doubt; see the notes after the results.", "structure": {"cell": {"a": 11.255}, "sites": [["Y", "2a", 0, 0, 0], ["Y", "8c", 0.1876, 0.1876, 0.1876], ["Mg", "24g", 0.09, 0.09, 0.7189], ["Mg", "24g", 0.1438, 0.1438, 0.4683]], "relaxed_in": "r²SCAN", "starting_structure": "a calculated one from the Materials Project", "slab": {"atoms": 58, "thickness_A": 15.9, "surface_cell": {"a": 9.75, "b": 9.75, "gamma": 109.5}}}, "values": {"surface_energy_J_per_m2": 0.85, "work_function_eV": 3.45, "tensile_surface_stress_averaged_over_directions_N_per_m": 0.3, "outer_atoms_move_out_from_slab_middle_A": {"Mg": -0.21}}, "ground_state": {"method": "r²SCAN", "program": "dft", "energy_above_hull_meV_per_atom": 10, "magnetic_order": "ferromagnetic", "kind_of_order_is_decided_in_this_method": false}, "notes_on_the_results": {"notes": ["The remaining notes are on the crystal's structure and ground state.", "The magnetic order is undecided, since the lowest states are too close to rank with confidence. DFT often gives a metal weak moments that the real one lacks, so this one's may not be real."]}, "run_times": {"this_property": ["The learned potential PET-OMat, first guess at the structure, which DFT may not use (29 atoms): 8 s on 4 vCPUs (AMD EPYC).", "The learned potential PET-OMat, screening and relaxations of candidate slabs, 4 runs: from 72 s (at most 96 atoms, 1 face) to 2.1 min (at most 96 atoms, 4 faces) on 16 vCPUs (AMD EPYC), summing to 6.9 min.", "r²SCAN relaxation in a fixed cell, 4 runs (spin-polarised, cell with vacuum): from 6.1 min (58 atoms, 16 k-points, 4 steps) to 38 min (87 atoms, 12 k-points, 4 steps) on 16 vCPUs (Intel Xeon), summing to 63 min.", "r²SCAN relaxation in a fixed cell, 2 runs (spin-polarised, cell with vacuum): 12 s (58 atoms, 16 k-points, 4 steps) and 27 s (87 atoms, 12 k-points, 5 steps) on one H100 GPU.", "r²SCAN single point, 7 runs (spin-polarised): from 6.2 min (58 atoms, 25 k-points, cell with vacuum) to 34 min (87 atoms, 24 k-points, cell with vacuum) on 16 vCPUs, summing to 94 min.", "r²SCAN single point, 2 runs (spin-polarised): 10 s (58 atoms, 25 k-points, cell with vacuum) and 23 s (29 atoms, 360 k-points) on one H100 GPU.", "Together these used 44 vCPU-hours and 71 s of an H100.", "These runs were for 6 cuts of its faces together."]}}